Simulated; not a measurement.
{"formula": "ZnAuTe2", "space_group": "I-42d", "property": "electric field gradients and quadrupole couplings", "method": {"name": "r²SCAN+rVV10", "program": "dft", "known_error": "These runs use's own PAW data, which differ from the ground state's."}, "notes": ["The gradients are for atoms at rest. Vzz is the tensor's principal value of largest size. A coupling is the size of eQVzz/h, for the isotope's tabulated quadrupole moment Q (Stone, IAEA, INDC(NDS)-0833, 2021).", "Spin–orbit coupling is left out, which can move the gradients at and beside Au and Te. In our tests it moved some heavy elements' by next to nothing, and Bi's in Bi₂Se₃ by over half."], "caution": "Some of these results are doubtful; see the notes after them.", "values": {"sites": {"Zn": {"Vzz_1e21_V_per_m2": -0.26, "asymmetry": 0.0, "isotope": "67Zn", "quadrupole_coupling_size_MHz": 0.771, "highest_NQR_line_MHz": 0.231}, "Au": {"Vzz_1e21_V_per_m2": 2.15, "asymmetry": 0.0, "Vzz_axis": "along c", "isotope": "197Au", "quadrupole_coupling_size_MHz": 28.4, "highest_NQR_line_MHz": 14.2}, "Te": {"Vzz_1e21_V_per_m2": 7.89, "asymmetry": 0.65}}}, "structure": {"cell": {"a": 6.163, "c": 12.099}, "sites": [["Zn", "4a", 0, 0, 0], ["Au", "4b", 0, 0, 0.5], ["Te", "8d", 0.241, 0.25, 0.125]], "relaxed_in": "r²SCAN+rVV10", "starting_structure": "a calculated one from the Alexandria database"}, "ground_state": {"method": "r²SCAN+rVV10", "program": "dft", "energy_above_hull_meV_per_atom": 132, "magnetic_order": "none"}, "notes_on_the_results": {"notes": ["By Löwdin's projections in the DFT code, Au's d orbitals hold 9.70 electrons, and dxy + dx²−y² − (dxz + dyz)/2 − dz² is −0.03, with z along the axis of Vzz. These counts move charge from anions to cations, so they compare only between sites with like neighbours, and to about 0.03 electron. A positive imbalance makes Vzz more positive, but uneven p orbitals, which aren't counted, often outweigh it.", "The gradient at Au is less sure than the known error says. Those of linear gold(I) were 11 to 38% too small, and those of square-planar gold(III) up to 1.9 mm/s off, most of all where the measured one is near zero.", "At Zn and Te, a coarser mesh of k-points may change the gradient by up to a quarter, or by 0.04 × 10²¹ V/m² where it is small."]}, "run_times": {"this_property": ["r²SCAN+rVV10 single point with electric field gradients (8 atoms, 2,025 k-points): 64 s on 4 vCPUs (Intel Xeon).", "r²SCAN+rVV10 single point with electric field gradients on a coarser k-mesh as a check (8 atoms, 864 k-points): 38 s on 4 vCPUs (Intel Xeon).", "r²SCAN+rVV10 single point (8 atoms, 392 k-points): 73 s on 4 vCPUs (Intel Xeon).", "Together these used 12 vCPU-minutes."]}}